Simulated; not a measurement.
{"formula": "Ba5Re3O15(NO3)", "space_group": "P6_3cm", "property": "band gap", "method": {"name": "HSE06, without phonons or spin–orbit coupling, but for the values that name the coupling", "program": "dft", "known_error": "In our tests on 25 oxides of early transition metals to which it gave 2 to 4 eV, HSE06 missed the measured gap, mostly an edge of absorption, by 0.4 eV on average, and was usually too wide."}, "notes": ["HSE06's band edges were sought on its k-mesh, at points where the ground state's bands lie at or near their edges, and where its own levels pointed to a narrower gap. So a place that symmetry doesn't fix is usually taken from those bands, and is only rough.", "The change that spin–orbit coupling makes to the gap is from HSE06 made self-consistent with it.", "Coordinates of k are in the reciprocal axes of the conventional cell."], "caution": "The crystal's structure or ground state is in some doubt; see the notes after the results.", "structure": {"cell": {"a": 11.281, "c": 7.697}, "sites": [["Ba", "4b", "1/3", "2/3", 0], ["Ba", "6c", 0.2778, 0, 0.2464], ["Re", "6c", 0.395, 0, 0.7977], ["N", "2a", 0, 0, 0.4136], ["O", "6c", 0.1109, 0, 0.912], ["O", "6c", 0.3036, 0, 0.6157], ["O", "12d", 0.1276, 0.5508, 0.2564], ["O", "12d", 0.1291, 0.3965, 0.9399]], "relaxed_in": "r²SCAN", "starting_structure": "a measured one from the Crystallography Open Database"}, "values": {"band_gap_eV": 3.98, "gap_type": "indirect, but nearly direct", "valence_top_at": "K", "conduction_bottom_at": "near k = (0.31, 0.31, 0.25)", "least_direct_gap_eV": 3.99, "least_direct_gap_at": "K", "band_gap_with_spin_orbit_eV": 3.97, "least_direct_gap_with_spin_orbit_eV": 3.98}, "ground_state": {"method": "r²SCAN", "program": "dft", "energy_above_hull_meV_per_atom": 0, "band_gap_eV": 2.79, "band_gap_with_spin_orbit_eV": 2.78, "magnetic_order": "none"}, "notes_on_the_results": {"notes": ["At their nearest, the two edges' k-points lie 0.20 Å⁻¹ apart.", "The remaining notes are on the crystal's structure and ground state.", "The crystal's relaxation moved far from the starting structure."]}, "run_times": {"this_property": ["HSE06 single point with band energies, 2 runs (54 atoms, 12 k-points): 89 s (bands at 3 k-points) and 2.1 min (bands at 7 k-points) on 32 vCPUs (AMD EPYC).", "HSE06+SOC single point with band energies (54 atoms, 12 k-points, bands at 3 k-points): 19 min on 32 vCPUs (AMD EPYC).", "Together these used 12 vCPU-hours."]}}